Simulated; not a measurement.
{"formula": "MgAu2Zn4", "space_group": "R-3m", "property": "plasma frequency and Fermi velocity", "method": {"name": "r²SCAN", "program": "The DFT code and BoltzTraP2 26.3.1", "known_error": "In our tests on 28 metals, its plasma frequencies missed the measured ones by 13% in the median and were mostly too high, most of all in the magnets Fe and FeSn, at 1.7 and 2.6 times the measured."}, "notes": ["BoltzTraP2 interpolated the bands from 1248 irreducible k-points. The sums over the Fermi surface are at 300 K, without spin–orbit coupling. The plasma frequency is Drude's, unscreened. All electrons are taken to have one mean free path λ, which isn't calculated. Correlations that make electrons heavier are left out."], "values": {"plasma_frequency_eV": 7.72, "rms_fermi_velocity_1e5_m_per_s": 12.1, "resistivity_times_mean_free_path_1e-16_ohm_m2": 10.5, "lowest_plasma_frequency_eV": 5.87, "highest_plasma_frequency_eV": 8.49, "resistivity_times_mean_free_path_along_best_axis_1e-16_ohm_m2": 9.03, "resistivity_times_mean_free_path_along_worst_axis_1e-16_ohm_m2": 15.8}, "structure": {"cell": {"a": 4.414, "c": 20.626}, "sites": [["Mg", "3a", 0, 0, 0], ["Au", "6c", 0, 0, 0.2572], ["Zn", "6c", 0, 0, 0.1324], ["Zn", "6c", 0, 0, 0.3977]], "relaxed_in": "r²SCAN", "starting_structure": "a calculated one from the Alexandria database"}, "ground_state": {"method": "r²SCAN", "program": "dft", "energy_above_hull_meV_per_atom": 29, "magnetic_order": "none"}, "notes_on_the_results": {"notes": ["The plasma frequency is 8.49 eV in the ab plane and 5.87 along c, with a root mean square of 7.72. On their own k-mesh, these sums have 0.26 states per eV and atom at the Fermi level.", "The resistivity times λ is 9.03 × 10⁻¹⁶ Ω m² in the ab plane and 15.8 along c, with a harmonic mean of 10.5."]}, "run_times": {"this_property": ["r²SCAN single point with band energies, 2 runs (7 atoms, 392 k-points): 8 s (bands at 88 k-points) and 13 s (bands at 213 k-points) on 4 vCPUs (AMD EPYC).", "r²SCAN single point with band energies, 6 runs (7 atoms, 392 k-points): from 9 s (bands at 512 k-points) to 13 s (bands at 320 k-points) on 16 vCPUs (AMD EPYC), summing to 60 s.", "BoltzTraP2, band interpolation and Boltzmann transport, 4 runs (7 atoms, 5 bands): from 12 s (512 irreducible k-points) to 18 s (1,248 irreducible k-points) on 4 vCPUs (AMD EPYC), summing to 56 s.", "Together these used 21 vCPU-minutes."]}}